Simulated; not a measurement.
{"formula": "Bi3AlTe6", "space_group": "Cmc2_1", "property": "refractive index and optical absorption", "method": {"name": "r²SCAN+rVV10 by independent particles, moved to HSE06's gap, without excitons, local fields, phonons or spin–orbit coupling", "program": "dft", "known_error": "In our test on PbTe, whose gap spin–orbit coupling nearly closes, this method falsely made it a solar cell of 28% efficiency."}, "notes": ["If p, d or f levels of Bi and Te form a band edge, spin–orbit coupling mixes them, which can shrink the spread between polarisations.", "The onsets share the error of HSE06's gap. In our tests on 56 compounds of Tl, Pb or Bi, HSE06 without spin–orbit coupling missed the measured gap by 0.5 eV on average, and was usually too wide.", "Coordinates of k are in the reciprocal axes of the conventional cell.", "The remaining notes are on the crystal's structure and ground state.", "The ground state's band edges weren't searched for again with spin–orbit coupling, so its gap with that may be too wide. The ground state's two gaps alone don't show whether spin–orbit coupling has inverted the bands.", "Without spin–orbit coupling, the gap in r²SCAN+rVV10 of a compound of Pb, Bi or Po can be far wider than the real one, as it is in PbTe and Bi₂Te₃.", "With spin–orbit coupling a gap in r²SCAN+rVV10 is usually too narrow, unless the bands are inverted, so it needn't be nearer the real one than the gap without."], "caution": "Some of these results are doubtful; see the notes after them.", "values": {"refractive_index_at_long_wavelengths": 4.47, "electronic_permittivity": 20.0, "refractive_index_at_589_nm": 5.32, "refractive_index_at_589_nm_by_polarisation": {"along a": 5.17, "along b": 5.4, "along c": 5.44}, "birefringence_at_long_wavelengths": 0.519, "birefringence_at_589_nm": 0.27, "abbe_number": null, "onset_of_direct_absorption_at_1_per_μm_eV": 1.02, "onset_above_band_gap_eV": 0.23, "onset_of_direct_absorption_at_10_per_μm_eV": 1.34, "direct_absorption_at_589_nm_per_μm": 65, "efficiency_of_an_ideal_solar_cell_0.5_μm_thick_by_direct_absorption_percent": 21.9}, "structure": {"cell": {"a": 12.323, "b": 15.291, "c": 7.271}, "sites": [["Bi", "4a", 0, 0.088, 0], ["Bi", "8b", 0.1811, 0.3942, 0.1248], ["Al", "4a", 0, 0.3026, 0.674], ["Te", "4a", 0, 0.2766, 0.3225], ["Te", "4a", 0, 0.4574, 0.8322], ["Te", "8b", 0.1676, 0.0386, 0.3112], ["Te", "8b", 0.1655, 0.2299, 0.8469]], "relaxed_in": "r²SCAN+rVV10", "starting_structure": "a guess, made by putting other elements into a known structure and scaling its cell"}, "ground_state": {"method": "r²SCAN+rVV10", "program": "dft", "energy_above_hull_meV_per_atom": 106, "magnetic_order": "none"}, "notes_on_the_results": {"notes": ["Spin–orbit coupling takes much of HSE06's gap, so this spectrum, which lacks it, may be far from the real one.", "Every transition is moved up by 0.20 eV, which makes the least direct gap 0.97 eV, as in HSE06. The band gap in HSE06 is 0.79 eV, and without phonons nothing is absorbed between the two.", "The transition across r²SCAN+rVV10's least direct gap, at the zone-boundary point k = (0, 1, 0), is allowed: its Kane energy 2|p|²/m is 1.12 eV, as a mean over polarisations (3.3 along a, 0.00 along b and 0.00 along c). That is summed over the 2 transitions within about 0.03 eV of the lowest.", "Some polarisation reaches 1 per μm at 1.00 eV, and at 1.28 eV all of them do, a spread of 0.28 eV. By axis, it is first reached at 1.00 eV along a, 1.21 eV along b and 1.28 eV along c.", "Up to 8 eV, the mean ε₂, smoothed by 0.1 eV, has a peak of 32 at 2.2 eV.", "Light of 589 nm lies above the direct gap, so the index there is the real part of a complex one, which we haven't tested and which can change fast with the wavelength. The mean index doesn't rise from 656 nm to 486, where it is 5.55 and 3.62, so it has no Abbe number.", "Sunlight (AM1.5G) offers 55.1 mA/cm² above the band gap of 0.79 eV, of which a film 500 nm thick on a mirror, with no reflection at its front, absorbs 47.3 by direct transitions. With only the radiative loss of a perfect absorber with that gap, a film's efficiency would be 21.9%.", "Spin–orbit coupling, which is left out, narrows the least direct gap by 0.42 eV, and may move the onsets by as much. A solar cell's efficiency could be far from this one.", "Spin–orbit coupling may invert these bands, which would make this spectrum's edge false.", "The remaining notes are on the crystal's structure and ground state.", "The crystal's relaxation moved far from the starting structure."]}, "run_times": {"this_property": ["HSE06 single point with band energies (20 atoms, 16 k-points, bands at 5 k-points): 59 s on 32 vCPUs (AMD EPYC).", "r²SCAN+rVV10 single point with independent-particle optics (20 atoms, 54 k-points, 261 bands, k·p interpolation between the k-points): 78 s on 16 vCPUs (AMD EPYC).", "r²SCAN+rVV10 single point with independent-particle optics (20 atoms, 54 k-points, 1 k-point for the optics, 34 empty bands): 43 s on 16 vCPUs (AMD EPYC).", "Together these used 64 vCPU-minutes."]}}